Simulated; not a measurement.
{"formula": "Zn2Ga2Al3", "space_group": "C2/m", "property": "orbital make-up of the electronic states", "method": {"name": "r²SCAN, with Löwdin's projections of the states", "program": "our DFT code", "known_error": "In our tests on 61 crystals, our DFT code and VASP agreed within 0.05 eV on a centre and 1 point on a share nine times in ten, but another choice of orbitals often changes a share by 10 to 60% of itself, and typically moves a centre by 0.1 eV, or by 0.3 for an early metal's d and 0.7 for a metal's p."}, "notes": ["Our DFT code projects the states on free atoms' orbitals, made orthogonal by Löwdin's method, and our own script averages over energy, so counts and shares are approximate.", "A shell's centre is the mean energy of the middle 80% of its filled states, over all its element's atoms, and its marks are the means around their 10% and 90% points. Its count includes its share of the bonds, so a formally empty shell has one too.", "In our tests against measurement (in arXiv:1505.05245 and arXiv:2007.11150), r²SCAN put the d states of Zn and Cd 1.6 to 3.2 eV too high.", "Energies are from the Fermi level, and states are counted down to −17 eV. A shell may have gaps between its marks, so its centre is a mean and needn't be a level. Weight in a distant band can pull a mark far out, and the centre too.", "Densities of states are of both spins, and are converged to about 5%, except beside narrow peaks and in dips. Those at the Fermi level are averaged over about 0.1 eV, so beside a steep edge they take in its tail.", "The rest of the states lies in shells that aren't named, such as most elements' outer s, or in no orbital, as between the atoms. Most metals' empty p shells aren't projected on, so their neighbours' counts and shares take in part of that weight."], "structure": {"cell": {"a": 12.332, "b": 2.842, "c": 6.809, "beta": 111.07}, "sites": [["Zn", "4i", 0.4237, 0, 0.2736], ["Ga", "4i", 0.1353, 0, 0.4275], ["Al", "2a", 0, 0, 0], ["Al", "4i", 0.284, 0, 0.8515]], "relaxed_in": "r²SCAN", "starting_structure": "a calculated one from the Alexandria database"}, "values": {"filled_shells": {"Zn 3d": {"electrons_per_atom": 9.9, "centre_eV": -7.98, "lower_mark_eV": -8.3, "upper_mark_eV": -7.5}, "Ga 4s": {"electrons_per_atom": 1.3, "centre_eV": -5.84, "lower_mark_eV": -10.5, "upper_mark_eV": -1.2}, "Ga 4p": {"electrons_per_atom": 2.3, "centre_eV": -4.39, "lower_mark_eV": -9.2, "upper_mark_eV": -0.8}, "Al 3p": {"electrons_per_atom": 2.3, "centre_eV": -4.7, "lower_mark_eV": -9.3, "upper_mark_eV": -0.9}}, "states_at_the_fermi_level_per_eV_per_atom": 0.34, "mean_states_per_eV_per_atom_in_ranges_from_the_fermi_level": {"−1.5 to 0 eV": 0.31, "−0.3 to 0 eV": 0.34, "0 to 0.3 eV": 0.34, "0 to 1.5 eV": 0.36}, "shares_at_the_fermi_level_percent": {"Al 3p": 31, "Ga 4p": 24, "Ga 4s": 10, "Zn 3d": 1, "the rest": 34}, "states_at_the_fermi_level_per_eV_per_atom_of_its_element": {"Zn 3d": 0.015, "Ga 4s": 0.11, "Ga 4p": 0.29, "Al 3p": 0.24}}, "ground_state": {"method": "r²SCAN", "program": "our DFT code", "energy_above_hull_meV_per_atom": 69, "magnetic_order": "none"}, "notes_on_the_results": {"notes": ["Within 1.5 eV of the Fermi level the density of states, per eV and atom and averaged over about 0.1 eV, is highest (0.37) at +1.15 eV. Within 1.5 eV of the Fermi level it is lowest (0.30) at −1.15 eV."]}, "run_times": {"this_property": ["Our DFT code, r²SCAN single point with density of states (7 atoms, 1,014 k-points, 6,336-point k-mesh for the density of states): 38 s on 16 vCPUs (Intel Xeon)."]}}